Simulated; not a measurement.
{"formula": "GdCuO2", "space_group": "R-3m", "property": "altermagnetism and spin splitting", "method": {"name": "r²SCAN", "program": "dft", "known_error": "Its classing of a given order agreed with a second analysis for all 137 antiferromagnets in our tests, so it is as sure as the calculated order and structure."}, "notes": ["These values belong to the calculated collinear order, which may well not be the real one, and another order would have others.", "The remaining notes are on the crystal's structure and ground state.", "r²SCAN binds monovalent Cu in oxides too weakly against divalent Cu and the metal, by about 0.1 eV for each Cu atom in our test against measurement. So it makes Cu₂O unstable against CuO and Cu, though the real one is stable.", "The gap in r²SCAN is typically 20 to 30% too narrow, by our tests.", "r²SCAN can choose the wrong magnetic order, or give one to a crystal that really has none."], "values": {"is_altermagnet": false, "largest_spin_moment_within_a_sphere_μB": 6.86}, "structure": {"cell": {"a": 3.612, "c": 16.998}, "sites": [["Gd", "3a", 0, 0, 0], ["Cu", "3b", 0, 0, 0.5], ["O", "6c", 0, 0, 0.3939]], "relaxed_in": "r²SCAN", "starting_structure": "a calculated one, made by putting other elements into a structure from the Materials Project or the Crystallography Open Database and relaxing it with the learned potential PET-OMat"}, "ground_state": {"method": "r²SCAN", "program": "dft", "energy_above_hull_meV_per_atom": 22, "magnetic_order": "antiferromagnetic"}, "notes_on_the_results": {"notes": ["In the calculated order, spins are opposed in 2/3 of the Gd–Gd pairs at 3.61 Å. The real crystal's pattern can be another.", "It isn't an altermagnet, since a translation takes one spin's atoms to the other's, which makes the two spins' bands the same at every k-point. None of the orders that were searched is one."]}}